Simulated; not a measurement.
{"material": "amorphous Al₅₈Si₂₄Zr₁₈ oxide", "family": "amorphous high-κ oxides", "design": {"base": "Al", "second": "Zr", "second_percent": 18, "third": "Si", "third_percent": 24, "fourth": null, "fourth_percent": 0, "nitrogen": 0}, "nominal_atomic_percent": {"Al": 21.4, "O": 63.1, "Si": 8.86, "Zr": 6.64}, "method": "One cell of this glass, which learned potentials quenched from the melt and DFT then relaxed. One cell's values scatter about the glass's. Springs kept the hot anions from pairing. So fast a quench leaves more disorder than a real glass has, and the composition may really crystallise or unmix. VASP then calculated the cells in r²SCAN+rVV10 at one k-point, without spin. A cell counts as relaxed if no force is over 0.15 eV/Å. A learned potential proposes how the ions follow a strain or a field, and directions in which it slides are pinned. That can leave one cell's modulus a fifth too high. The moduli are Voigt's averages, an upper bound. Neighbours are counted within 1.32 times the cation's usual distance to its three nearest anions, and their means are over the cations. The mean bond length averages each kind of bond's median. The formation energy is from the elements' crystals and molecules, whose runs had their own cutoff and k-meshes, with no correction. The electrons' responses are plain r²SCAN's. The spectrum is of independent electrons on a finer mesh, with the empty bands raised by HSE06's shift. Tauc's line is fitted where α is 30,000 to 200,000 per cm, and no gap is given where it ends well below the cells' lowest transitions. The index is at 633 nm, from ε∞ in a finite field, with that spectrum's dispersion.", "check_against_measurements": {"summary": "Against measurements on dense films and bulk glasses of oxides and oxynitrides, this method's mean error, and its root-mean-square error in a change, were: density 1% low and 5% (45 cases); Young's modulus 18% low and 21% (29 cases); index 1% high and 3% (34 cases); dielectric constant κ 3% low and 37% (76 cases); Tauc gap 13% low and 23% (31 cases, and 1 with no value). Over amorphous materials of all sorts, they were 1% high and 2% for 50 bond lengths, and 1% high and 13% for 53 coordination numbers. No formation energy or thermal conductivity was compared.", "properties": {"density": {"bar": "met", "least_change_taken_as_resolved": "12%"}, "Young's modulus": {"bar": "missed, with an error in a change of 21% (23% among films), against a bar of 11% and 64% for predicting no change", "least_change_taken_as_resolved": "26%"}, "refractive index": {"bar": "missed, with an error in a change of 4.1% among films, against a bar of 3.5% and 19% for predicting no change", "least_change_taken_as_resolved": "7%"}, "dielectric constant κ": {"bar": "missed, with an error in a change of 37% (45% among films), against a bar of 15% and 90% for predicting no change", "least_change_taken_as_resolved": "57%"}, "Tauc gap": {"bar": "missed, with an error in a change of 23%, against a bar of 9% and 39% for predicting no change", "least_change_taken_as_resolved": "26%"}, "mean bond length": {"bar": "missed, with an error in a change of 2.7% among films, against a bar of 2% and 22% for predicting no change", "least_change_taken_as_resolved": "4%"}, "mean coordination number": {"bar": "missed, with an error in a change of 13% (15% among films), against a bar of 10% and 69% for predicting no change", "least_change_taken_as_resolved": "17%"}}}, "atoms_in_the_cell": {"Al": 22, "O": 65, "Si": 9, "Zr": 7}, "density_g_per_cm3": 3.532, "youngs_modulus_gpa": 141.153, "mean_coordination": 4.842, "mean_bond_length_angstrom": 1.866, "formation_energy_ev_per_atom": -3.23, "static_dielectric_constant": 10.231, "refractive_index": 1.756, "tauc_gap_ev": 5.633, "bulk_modulus_gpa": 97.544, "shear_modulus_gpa": 56.066, "electronic_dielectric_constant": 3.025, "hse06_gap_between_levels_at_gamma_ev": 5.673, "failures": [], "structure_from_the_learned_potential": {"cubic_cell_side_angstrom": 10.598, "positions_angstrom": {"Al": [[3.516, 0.221, 1.32], [3.466, 2.75, 5.275], [7.273, 6.766, 1.176], [10.289, 5.822, 4.824], [6.004, 0.424, 9.955], [4.785, 4.988, 7.185], [7.8, 6.316, 6.909], [5.789, 2.286, 7.288], [2.687, 0.523, 3.954], [7.819, 1.418, 1.884], [8.438, 2.432, 5.566], [5.027, 8.489, 0.096], [7.832, 4.056, 1.279], [3.365, 1.412, 8.561], [4.005, 5.995, 0.774], [5.455, 3.309, 10.03], [10.029, 0.07, 3.988], [4.561, 10.362, 5.902], [7.359, 5.509, 4.157], [3.856, 5.507, 3.979], [1.04, 10.404, 9.714], [1.772, 9.68, 6.888]], "O": [[3.339, 5.765, 5.796], [10.124, 6.304, 3.168], [2.557, 2.916, 8.339], [6.771, 1.477, 8.589], [3.798, 8.591, 9.442], [3.841, 7.463, 3.958], [8.655, 10.486, 5.279], [8.577, 8.049, 9.776], [10.457, 6.266, 9.627], [10.303, 0.929, 10.086], [7.255, 8.387, 1.872], [9.912, 3.782, 9.419], [1.023, 0.428, 3.288], [7.626, 7.998, 7.293], [0.347, 4.25, 5.141], [3.166, 5.559, 2.362], [5.401, 3.771, 8.353], [2.563, 5.317, 10.523], [1.88, 2.093, 5.105], [3.763, 3.684, 3.814], [9.226, 0.472, 2.429], [6.373, 9.307, 9.372], [5.765, 9.507, 4.86], [1.516, 8.048, 2.88], [7.476, 5.459, 2.391], [2.158, 0.095, 8.354], [3.329, 1.671, 2.281], [4.998, 10.175, 0.653], [2.309, 7.924, 7.291], [4.64, 4.192, 0.707], [5.571, 5.583, 4.179], [8.299, 5.348, 8.195], [0.496, 8.813, 9.369], [9.717, 8.881, 3.617], [7.483, 0.788, 0.273], [1.468, 5.37, 7.619], [8.619, 10.168, 8.153], [10.214, 7.956, 1.135], [6.778, 1.84, 5.856], [4.524, 0.959, 7.284], [6.121, 5.978, 6.577], [9.1, 2.693, 1.204], [2.79, 10.079, 5.519], [1.91, 0.13, 0.586], [8.661, 5.811, 5.469], [7.215, 7.464, 4.379], [4.77, 3.453, 6.144], [8.359, 5.569, 0.261], [1.514, 2.881, 0.389], [0.849, 6.908, 5.518], [0.963, 3.112, 2.825], [4.666, 8.669, 6.916], [7.201, 3.416, 10.286], [0.169, 10.172, 6.529], [3.7, 7.811, 1.287], [4.13, 6.288, 8.214], [4.299, 1.24, 4.701], [9.881, 1.949, 4.566], [9.164, 1.779, 7.12], [3.409, 9.827, 2.846], [6.74, 2.894, 2.155], [6.777, 0.722, 3.224], [4.56, 1.664, 9.935], [5.676, 6.794, 0.331], [7.64, 3.68, 4.533]], "Si": [[1.956, 6.406, 6.534], [3.831, 7.846, 8.068], [10.537, 7.777, 2.715], [9.171, 5.237, 9.489], [3.087, 8.226, 2.733], [0.621, 2.888, 4.398], [10.16, 7.798, 10.144], [7.753, 8.859, 8.626], [9.288, 0.147, 6.781]], "Zr": [[5.449, 7.507, 5.286], [8.567, 1.988, 9.524], [7.488, 9.332, 3.582], [5.962, 2.481, 3.968], [2.867, 3.604, 1.727], [0.355, 1.525, 1.471], [1.471, 4.259, 9.289]]}}, "structure_relaxed_by_dft": {"cubic_cell_side_angstrom": 10.588, "positions_angstrom": {"Al": [[3.52, 0.226, 1.321], [3.457, 2.745, 5.291], [7.266, 6.757, 1.159], [10.278, 5.82, 4.821], [6.004, 0.425, 9.952], [4.791, 4.979, 7.179], [7.797, 6.321, 6.89], [5.786, 2.278, 7.284], [2.687, 0.519, 3.952], [7.809, 1.423, 1.896], [8.428, 2.435, 5.559], [5.048, 8.484, 0.1], [7.823, 4.053, 1.279], [3.356, 1.41, 8.557], [4.009, 5.988, 0.764], [5.451, 3.311, 10.025], [10.018, 0.055, 3.986], [4.556, 10.351, 5.897], [7.352, 5.512, 4.143], [3.843, 5.507, 3.981], [1.044, 10.389, 9.708], [1.77, 9.669, 6.882]], "O": [[3.329, 5.76, 5.789], [10.135, 6.273, 3.156], [2.557, 2.914, 8.328], [6.761, 1.462, 8.579], [3.8, 8.585, 9.447], [3.83, 7.459, 3.965], [8.635, 10.47, 5.275], [8.574, 8.031, 9.75], [10.453, 6.243, 9.629], [10.297, 0.92, 10.083], [7.22, 8.382, 1.848], [9.892, 3.759, 9.412], [1.019, 0.425, 3.292], [7.612, 8.002, 7.27], [0.342, 4.249, 5.142], [3.164, 5.56, 2.36], [5.403, 3.764, 8.346], [2.573, 5.338, 10.485], [1.875, 2.082, 5.112], [3.733, 3.683, 3.823], [9.209, 0.462, 2.434], [6.368, 9.299, 9.365], [5.748, 9.497, 4.848], [1.516, 8.033, 2.853], [7.472, 5.462, 2.382], [2.154, 0.095, 8.342], [3.332, 1.668, 2.291], [5.001, 10.17, 0.66], [2.312, 7.922, 7.287], [4.633, 4.187, 0.711], [5.562, 5.563, 4.17], [8.31, 5.351, 8.167], [0.51, 8.796, 9.365], [9.701, 8.858, 3.612], [7.478, 0.793, 0.283], [1.457, 5.371, 7.614], [8.616, 10.165, 8.153], [10.185, 7.943, 1.134], [6.77, 1.85, 5.852], [4.51, 0.963, 7.275], [6.126, 5.964, 6.558], [9.094, 2.693, 1.23], [2.788, 10.064, 5.512], [1.918, 0.14, 0.585], [8.651, 5.82, 5.45], [7.202, 7.461, 4.368], [4.774, 3.454, 6.132], [8.347, 5.558, 0.254], [1.506, 2.899, 0.4], [0.838, 6.913, 5.517], [0.964, 3.099, 2.835], [4.673, 8.673, 6.916], [7.198, 3.412, 10.272], [0.167, 10.156, 6.516], [3.73, 7.798, 1.294], [4.136, 6.283, 8.192], [4.291, 1.241, 4.702], [9.867, 1.937, 4.569], [9.154, 1.781, 7.115], [3.402, 9.819, 2.841], [6.722, 2.9, 2.153], [6.772, 0.736, 3.24], [4.556, 1.664, 9.924], [5.677, 6.774, 0.302], [7.646, 3.685, 4.523]], "Si": [[1.952, 6.408, 6.53], [3.834, 7.844, 8.068], [10.525, 7.758, 2.707], [9.161, 5.22, 9.476], [3.089, 8.217, 2.728], [0.615, 2.879, 4.409], [10.154, 7.78, 10.132], [7.745, 8.852, 8.614], [9.277, 0.146, 6.771]], "Zr": [[5.441, 7.501, 5.281], [8.564, 1.973, 9.505], [7.466, 9.333, 3.563], [5.944, 2.506, 3.97], [2.859, 3.604, 1.745], [0.347, 1.526, 1.479], [1.47, 4.261, 9.287]]}}, "run_times": ["melt and quench on the learned potential PET-MAD-S 1.6 (with VASP's single points, to correct its pressure), 6 runs (100 to 103 atoms): 4,737 to 6,498 s each on 4 vCPUs (AMD EPYC).", "r²SCAN+rVV10 relaxation in VASP, 6 runs (100 to 103 atoms): 136 to 850 s each on 16 vCPUs (AMD EPYC, Intel Xeon).", "r²SCAN response to a field in VASP, 4 runs (100 to 103 atoms): 508 to 2,015 s each on 16 vCPUs (AMD EPYC, Intel Xeon).", "r²SCAN+rVV10 force constants in VASP, 4 runs (100 to 103 atoms): 256 to 538 s each on 16 vCPUs (AMD EPYC).", "r²SCAN+rVV10 elastic constants in VASP, 6 runs (100 to 103 atoms): 590 to 1,055 s each on 16 vCPUs (AMD EPYC, Intel Xeon).", "HSE06 levels in VASP, 4 runs (100 to 103 atoms): 132 to 207 s each on 16 vCPUs (AMD EPYC).", "r²SCAN optical spectrum in VASP, 4 runs (100 to 103 atoms): 444 to 704 s each on 16 vCPUs (AMD EPYC)."]}